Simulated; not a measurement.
{"formula": "ZrTiV4", "space_group": "I-4m2", "property": "orbital make-up of the electronic states", "method": {"name": "r²SCAN, with Löwdin's projections of the states", "program": "our DFT code", "known_error": "In our tests on 61 crystals, our DFT code and VASP agreed within 0.05 eV on a centre and 1 point on a share nine times in ten, but another choice of orbitals often changes a share by 10 to 60% of itself, and typically moves a centre by 0.1 eV, or by 0.3 for an early metal's d and 0.7 for a metal's p."}, "notes": ["Our DFT code projects the states on free atoms' orbitals, made orthogonal by Löwdin's method, and our own script averages over energy, so counts and shares are approximate.", "A shell's centre is the mean energy of the middle 80% of its filled states, over all its element's atoms, and its marks are the means around their 10% and 90% points. Its count includes its share of the bonds, so a formally empty shell has one too.", "Energies are from the Fermi level, and states are counted down to −17 eV. A shell may have gaps between its marks, so its centre is a mean and needn't be a level. Weight in a distant band can pull a mark far out, and the centre too.", "Densities of states are of both spins, and are converged to about 5%, except beside narrow peaks and in dips. Those at the Fermi level are averaged over about 0.1 eV, so beside a steep edge they take in its tail.", "The rest of the states lies in shells that aren't named, such as most elements' outer s, or in no orbital, as between the atoms. Most metals' empty p shells aren't projected on, so their neighbours' counts and shares take in part of that weight.", "The remaining notes are on the crystal's structure and ground state.", "r²SCAN can give a metal moments that are too large, or that the real one lacks, and can choose the wrong order."], "caution": "The crystal's structure or ground state is in some doubt; see the notes after the results.", "structure": {"cell": {"a": 5.224, "c": 7.024}, "sites": [["Zr", "2a", 0, 0, 0], ["Ti", "2c", 0, 0.5, 0.25], ["V", "8i", 0.263, 0, 0.3879]], "relaxed_in": "r²SCAN", "starting_structure": "a calculated one from the Alexandria database"}, "values": {"filled_shells": {"Zr 4d": {"electrons_per_atom": 3.2, "centre_eV": -1.3, "lower_mark_eV": -2.9, "upper_mark_eV": -0.2}, "Ti 3d": {"electrons_per_atom": 2.8, "centre_eV": -0.95, "lower_mark_eV": -2.6, "upper_mark_eV": -0.1}, "V 3d": {"electrons_per_atom": 4.0, "centre_eV": -1.16, "lower_mark_eV": -2.6, "upper_mark_eV": -0.3}}, "states_at_the_fermi_level_per_eV_per_atom": 1.65, "mean_states_per_eV_per_atom_in_ranges_from_the_fermi_level": {"−1.5 to 0 eV": 1.82, "−0.3 to 0 eV": 1.88, "0 to 0.3 eV": 1.33, "0 to 1.5 eV": 0.84}, "shares_at_the_fermi_level_percent": {"V 3d": 54, "Ti 3d": 19, "Zr 4d": 11, "the rest": 15}, "states_at_the_fermi_level_per_eV_per_atom_of_its_element": {"Zr 4d": 1.08, "Ti 3d": 1.92, "V 3d": 1.34}}, "ground_state": {"method": "r²SCAN", "program": "our DFT code", "energy_above_hull_meV_per_atom": 97, "magnetic_order": "antiferromagnetic", "kind_of_order_is_decided_in_this_method": false}, "notes_on_the_results": {"notes": ["Within 1.5 eV of the Fermi level the density of states, per eV and atom and averaged over about 0.1 eV, is highest (2.38) at −0.65 eV. It stays above half of that from −1.33 to +0.18 eV. Within 1.5 eV of the Fermi level it is lowest (0.42) at +0.60 eV.", "The remaining notes are on the crystal's structure and ground state.", "The crystal's relaxation began in space group F-43m with 6 atoms in the primitive cell, and didn't keep that symmetry.", "The magnetic order is undecided, since the lowest states are too close to rank with confidence.", "Against the structure on which the magnetic orders were first compared, the lowest one's relaxation strains the crystal by up to 2.9% and shifts atoms by up to 0.11 Å."]}, "run_times": {"this_property": ["Our DFT code, r²SCAN single point with density of states (6 atoms, 10×10×10 k-mesh, 18×18×18 k-mesh for the density of states, spin-polarised): 1.8 min on 16 vCPUs (AMD EPYC)."]}}